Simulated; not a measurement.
{"formula": "Y3CrAl3Si2", "space_group": "P-62m", "property": "orbital make-up of the electronic states", "method": {"name": "r²SCAN, with Löwdin's projections of the states", "program": "our DFT code", "known_error": "In our tests on 61 crystals, our DFT code and VASP agreed within 0.05 eV on a centre and 1 point on a share nine times in ten, but another choice of orbitals often changes a share by 10 to 60% of itself, and typically moves a centre by 0.1 eV, or by 0.3 for an early metal's d and 0.7 for a metal's p."}, "notes": ["Our DFT code projects the states on free atoms' orbitals, made orthogonal by Löwdin's method, and our own script averages over energy, so counts and shares are approximate.", "A shell's centre is the mean energy of the middle 80% of its filled states, over all its element's atoms, and its marks are the means around their 10% and 90% points. Its count includes its share of the bonds, so a formally empty shell has one too.", "Energies are from the Fermi level, and states are counted down to −17 eV. A shell may have gaps between its marks, so its centre is a mean and needn't be a level. Weight in a distant band can pull a mark far out, and the centre too.", "Densities of states are of both spins, and are converged to about 5%, except beside narrow peaks and in dips. Those at the Fermi level are averaged over about 0.1 eV, so beside a steep edge they take in its tail.", "The rest of the states lies in shells that aren't named, such as most elements' outer s, or in no orbital, as between the atoms. Most metals' empty p shells aren't projected on, so their neighbours' counts and shares take in part of that weight.", "The d shell of Y is wide enough to take in part of the neighbours' states, so its weight in the filled states and at the Fermi level can be too high.", "The remaining notes are on the crystal's structure and ground state.", "r²SCAN puts the magnetic metals Cr, Fe and Co too low in energy beside many of their compounds, so one that has been made can seem unstable, most of all where that element is among its competing phases.", "r²SCAN can give a metal moments that are too large, or that the real one lacks, and can choose the wrong order."], "caution": "The crystal's structure or ground state is in some doubt; see the notes after the results.", "values": {"filled_shells": {"Y 4d": {"electrons_per_atom": 2.2, "centre_eV": -2.58, "lower_mark_eV": -6.7, "upper_mark_eV": -0.7}, "Cr 3d": {"electrons_per_atom": 5.1, "centre_eV": -2.22, "lower_mark_eV": -3.5, "upper_mark_eV": -1.0}, "Al 3p": {"electrons_per_atom": 2.2, "centre_eV": -3.3, "lower_mark_eV": -7.6, "upper_mark_eV": -1.1}, "Si 3p": {"electrons_per_atom": 3.0, "centre_eV": -2.99, "lower_mark_eV": -5.7, "upper_mark_eV": -1.3}}, "states_at_the_fermi_level_per_eV_per_atom": 0.27, "mean_states_per_eV_per_atom_in_ranges_from_the_fermi_level": {"−1.5 to 0 eV": 0.39, "−0.3 to 0 eV": 0.23, "0 to 0.3 eV": 0.31, "0 to 1.5 eV": 0.57}, "shares_at_the_fermi_level_percent": {"Y 4d": 43, "Cr 3d": 23, "Al 3p": 18, "Si 3p": 7, "the rest": 8}, "states_at_the_fermi_level_per_eV_per_atom_of_its_element": {"Y 4d": 0.35, "Cr 3d": 0.56, "Al 3p": 0.15, "Si 3p": 0.089}}, "structure": {"cell": {"a": 6.905, "c": 4.273}, "sites": [["Y", "3f", 0.4174, 0, 0], ["Cr", "1a", 0, 0, 0], ["Al", "3g", 0.759, 0, 0.5], ["Si", "2d", "1/3", "2/3", 0.5]], "relaxed_in": "r²SCAN", "starting_structure": "a calculated one from the Alexandria database"}, "ground_state": {"method": "r²SCAN", "program": "our DFT code", "energy_above_hull_meV_per_atom": 14, "magnetic_order": "antiferromagnetic", "kind_of_order_is_decided_in_this_method": false}, "notes_on_the_results": {"notes": ["Within 1.5 eV of the Fermi level the density of states, per eV and atom and averaged over about 0.1 eV, is highest (0.85) at the upper end of that range. Within 1.5 eV of the Fermi level it is lowest (0.20) at −0.25 eV.", "The remaining notes are on the crystal's structure and ground state.", "The magnetic order is undecided, since the lowest states are too close to rank with confidence."]}, "run_times": {"this_property": ["Our DFT code, r²SCAN single point with density of states (18 atoms, 120 k-points, 900-point k-mesh for the density of states, spin-polarised): 1.7 min on 16 vCPUs (AMD EPYC)."]}}